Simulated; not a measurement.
{"formula": "ZrCoRuSn", "space_group": "F-43m", "property": "magnetic ground state among collinear orders", "method": {"name": "r²SCAN", "program": "dft", "known_error": "On metals of V to Ni other than oxides and halides in our tests, it told rightly whether a magnet has a net moment or is an antiferromagnet in 82 of 96, made strong magnets' net moments 14% too large on average, and gave moments to 13 of 22 that have no magnetic order. Its competing phases and elements may have used any of our builds. Put on one zero, their energies agreed within 0.13 meV per atom in nine of ten, but about one magnetic run in fifty ended in another state."}, "notes": ["The moments are spins alone, and a site's is that within a sphere whose radius is about 0.4 of its atom's shortest bond.", "The values with spin–orbit coupling rest on a further run, with no atom moved and the spins started along c. All the others leave it out.", "r²SCAN puts the magnetic metals Cr, Fe and Co too low in energy beside many of their compounds, so one that has been made can seem unstable, most of all where that element is among its competing phases.", "Plain r²SCAN's moments in the antiferromagnetic metals that we tested were about right where the measured ones are large, but 1 to 2 μB too high where those are about 2 μB or less. Plain r²SCAN also gives moments, small or large, to many metals that have no magnetic order."], "caution": "Some of these results are doubtful; see the notes after them.", "values": {"magnetic_order": "antiferromagnetic", "kind_of_order_is_decided_in_this_method": true, "net_moment_μB_per_formula_unit": 0.0, "site_moments_μB": {"Co": [1.47, -1.47], "Ru": [0.2, -0.2]}, "with_spin_orbit": {"sizes_of_spin_moments_μB": {"Co": 1.47, "Ru": 0.21}}, "without_it_on_the_same_k_points": {"sizes_of_spin_moments_μB": {"Co": 1.47, "Ru": 0.21}}, "list_of_orders": [{"order": "the ground state's order (spins opposed in 2/3 of the Co–Co pairs at 4.51 Å and none at 6.38 Å)", "energy_meV_per_magnetic_atom": -50}, {"order": "parallel spins", "energy_meV_per_magnetic_atom": 0}, {"order": "spins opposed in 2/3 of the Co–Co pairs at 4.51 Å and 1/3 at 6.38 Å", "energy_meV_per_magnetic_atom": 5.6}, {"order": "spins opposed in half of the Co–Co pairs at 4.51 Å and all at 6.38 Å", "energy_meV_per_magnetic_atom": 185}]}, "structure": {"cell": {"a": 6.378}, "sites": [["Zr", "4a", 0, 0, 0], ["Co", "4c", 0.25, 0.25, 0.25], ["Ru", "4d", 0.75, 0.75, 0.75], ["Sn", "4b", 0.5, 0.5, 0.5]], "relaxed_in": "r²SCAN", "starting_structure": "a calculated one from the Open Quantum Materials Database"}, "ground_state": {"method": "r²SCAN", "program": "dft", "energy_above_hull_meV_per_atom": 64}, "notes_on_the_results": {"notes": ["By their coarse meshes of k-points, the list's energies can be several meV off.", "Spins are opposed in 2/3 of the Co–Co pairs at 4.51 Å and in none at 6.38 Å. The spins form alternating (100) layers, 3.2 Å apart.", "This is the lowest state found from five collinear starts. The list's distances and energies, per Co, are from rougher runs with fewer k-points, on the structure relaxed from parallel spins. With the full k-points, and relaxed only where that promised a gain, this state lies 49 meV per Co below parallel spins. Relaxing this order promised next to no gain, so its structure is the one to which the parallel start relaxed. The list leaves out the state without moments, which lies at +398."]}}